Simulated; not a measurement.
{"formula": "Y12Co6Zn", "space_group": "Im-3", "property": "orbital make-up of the electronic states", "method": {"name": "r²SCAN, with Löwdin's projections of the states", "program": "our DFT code", "known_error": "In our tests on 61 crystals, our DFT code and VASP agreed within 0.05 eV on a centre and 1 point on a share nine times in ten, but another choice of orbitals often changes a share by 10 to 60% of itself, and typically moves a centre by 0.1 eV, or by 0.3 for an early metal's d and 0.7 for a metal's p."}, "notes": ["Our DFT code projects the states on free atoms' orbitals, made orthogonal by Löwdin's method, and our own script averages over energy, so counts and shares are approximate.", "A shell's centre is the mean energy of the middle 80% of its filled states, over all its element's atoms, and its marks are the means around their 10% and 90% points. Its count includes its share of the bonds, so a formally empty shell has one too.", "In our tests against measurement (in arXiv:1505.05245 and arXiv:2007.11150), r²SCAN put the d states of Zn and Cd 1.6 to 3.2 eV too high.", "Energies are from the Fermi level, and states are counted down to −12 eV, or −17 for Y 4d and Zn 3d. A shell may have gaps between its marks, so its centre is a mean and needn't be a level. Weight in a distant band can pull a mark far out, and the centre too.", "Densities of states are of both spins, and are converged to about 5%, except beside narrow peaks and in dips. Those at the Fermi level are averaged over about 0.1 eV, so beside a steep edge they take in its tail.", "The rest of the states lies in shells that aren't named, such as most elements' outer s, or in no orbital, as between the atoms. Most metals' empty p shells aren't projected on, so their neighbours' counts and shares take in part of that weight.", "The d shell of Y is wide enough to take in part of the neighbours' states, so its weight in the filled states and at the Fermi level can be too high.", "The remaining notes are on the crystal's structure and ground state.", "r²SCAN puts the magnetic metals Cr, Fe and Co too low in energy beside many of their compounds, so one that has been made can seem unstable, most of all where that element is among its competing phases.", "r²SCAN can give a metal moments that are too large, or that the real one lacks, and can choose the wrong order."], "values": {"filled_shells": {"Y 4d": {"electrons_per_atom": 2.1, "centre_eV": -1.4, "lower_mark_eV": -3.0, "upper_mark_eV": -0.2}, "Co 3d": {"electrons_per_atom": 7.9, "centre_eV": -1.78, "lower_mark_eV": -3.0, "upper_mark_eV": -0.6}, "Zn 3d": {"electrons_per_atom": 10.0, "centre_eV": -6.64, "lower_mark_eV": -6.7, "upper_mark_eV": -6.6}}, "states_at_the_fermi_level_per_eV_per_atom": 0.99, "mean_states_per_eV_per_atom_in_ranges_from_the_fermi_level": {"−1.5 to 0 eV": 1.25, "−0.3 to 0 eV": 1.2, "0 to 0.3 eV": 0.69, "0 to 1.5 eV": 1.03}, "shares_at_the_fermi_level_percent": {"Y 4d": 59, "Co 3d": 23, "the rest": 18}, "states_at_the_fermi_level_per_eV_per_atom_of_its_element": {"Y 4d": 0.93, "Co 3d": 0.71, "Zn 3d": 0.005}}, "structure": {"cell": {"a": 9.694}, "sites": [["Y", "24g", 0, 0.1906, 0.3006], ["Co", "12e", 0.1119, 0, 0.5], ["Zn", "2a", 0, 0, 0]], "relaxed_in": "r²SCAN", "starting_structure": "a calculated one from the Alexandria database"}, "ground_state": {"method": "r²SCAN", "program": "our DFT code", "energy_above_hull_meV_per_atom": 40, "magnetic_order": "ferrimagnetic"}, "notes_on_the_results": {"notes": ["Within 1.5 eV of the Fermi level the density of states, per eV and atom and averaged over about 0.1 eV, is highest (1.84) at −1.15 eV. It stays above half of that from −2.58 to −0.93 eV, which reaches beyond those 1.5 eV. Within 1.5 eV of the Fermi level it is lowest (0.47) at +0.25 eV."]}, "run_times": {"this_property": ["Our DFT code, r²SCAN single point with density of states (19 atoms, 5×5×5 k-mesh, 10×10×10 k-mesh for the density of states, spin-polarised): 74 s on 16 vCPUs (AMD EPYC)."]}}